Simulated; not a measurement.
{"formula": "ZnRhF7", "space_group": "Imma", "property": "magnetic ordering temperature, exchange couplings and magnons", "method": {"name": "r²SCAN fit to collinear orders' energies, with a classical Monte Carlo", "program": "The DFT code and UppASD 6.0.2", "known_error": "On insulators in our tests, it came within a quarter of the measured ordering temperature for 8 of 17, and was mostly too high."}, "notes": ["These values belong to the calculated collinear order, which may well not be the real one, and another order would have others.", "The couplings are from the energies of collinear orders, with the relaxed crystal held. 15 runs were made, in cells of up to 36 atoms. The k-meshes have 36 to 72 points.", "The magnons are from linear spin-wave theory without anisotropy.", "The Curie–Weiss temperature is much rougher than an ordering temperature, and can have the wrong sign where couplings compete.", "A coupling's neighbours are the number of such pairs that an atom of its first site has, on average.", "With the same couplings, quantum spins S would have mean-field and Curie–Weiss temperatures (S + 1)/S times as large as these classical ones.", "The remaining notes are on the crystal's structure and ground state.", "r²SCAN can choose the wrong magnetic order, or give one to a crystal that really has none."], "caution": "The crystal's structure or ground state is in some doubt; see the notes after the results.", "values": {"neel_temperature_K": 3.3, "mean_field_temperature_K": 4.3, "curie_weiss_temperature_K": -3.4, "model_keeps_the_order": true, "magnon_bandwidth_meV": 1.2, "fastest_magnon_speed_km_per_s": 0.57, "mean_spins_with_what_they_induce_μB": {"Rh": 2.0}, "chief_couplings": [{"pair": "Rh–Rh", "distance_Å": 4.85, "neighbours": 4, "spins": "opposed", "J_meV": -0.17}, {"pair": "Rh–Rh", "distance_Å": 5.59, "neighbours": 2, "spins": "parallel", "J_meV": 0.02}, {"pair": "Rh–Rh", "distance_Å": 6.52, "neighbours": 2, "spins": "parallel", "J_meV": 0.02}, {"pair": "Rh–Rh", "distance_Å": 7.18, "neighbours": 2, "spins": "parallel", "J_meV": 0.01}, {"pair": "Rh–Rh", "distance_Å": 7.4, "neighbours": 4, "spins": "opposed", "J_meV": -0.08}, {"pair": "Rh–Rh", "distance_Å": 7.4, "neighbours": 4, "spins": "opposed", "J_meV": 0.0}, {"pair": "Rh–Rh", "distance_Å": 8.59, "neighbours": 4, "spins": "parallel", "J_meV": 0.0}]}, "structure": {"cell": {"a": 7.184, "b": 11.175, "c": 6.525}, "sites": [["Zn", "4c", 0.25, 0.25, 0.25], ["Rh", "4a", 0, 0, 0], ["F", "4e", 0, 0.25, 0.3416], ["F", "8h", 0, -0.0271, 0.2739], ["F", "16j", 0.1882, 0.1185, 1.0336]], "relaxed_in": "r²SCAN", "starting_structure": "a calculated one from the Open Quantum Materials Database"}, "ground_state": {"method": "r²SCAN", "program": "dft", "energy_above_hull_meV_per_atom": 0, "magnetic_order": "antiferromagnetic", "kind_of_order_is_decided_in_this_method": false}, "notes_on_the_results": {"notes": ["They are fitted to E = −Σ J e·e over pairs of unit vectors, so a positive J favours parallel spins. There are 7 couplings, out to 8.6 Å, which take in those of longer bonds. The fit misses the energies by 0.00 meV per spin, where those energies span 1.00 meV per spin.", "All of one atom's couplings add up to: Rh +1.10 meV. In such a sum each counts as positive where it favours this order. In the model, parallel spins lie 1.00 meV per spin above this order, with the structure held.", "In the model this order is stable against every small turn, so no spiral, canting or other order lies lower.", "The remaining notes are on the crystal's structure and ground state.", "The crystal's relaxation moved far from the starting structure.", "The magnetic order is undecided, since the lowest states are too close to rank with confidence.", "The gap depends on the order: in r²SCAN and on the same k-points, another state, with a net moment of 2.0 μB per formula unit, has a gap that is 0.14 eV narrower.", "Without a U, the gap in r²SCAN of a compound with moments on an open d shell can be several times too narrow.", "The ground state leaves out spin–orbit coupling, which is strong on Rh, and can change or remove the moments, and with them the order and any gap."]}, "run_times": {"this_property": ["r²SCAN single point, 14 runs (spin-polarised): from 8 s (18 atoms, 72 k-points) to 49 s (36 atoms, 50 k-points) on 16 vCPUs (AMD EPYC), summing to 4.4 min.", "r²SCAN single point (18 atoms, 72 k-points, spin-polarised): 24 s on 4 vCPUs (AMD EPYC).", "UppASD, classical Heisenberg Monte Carlo temperature scan with the model's ground state and spin waves (4 spins and 44 couplings per cell, supercells of some thousands of spins): 14 s on 16 vCPUs (Intel Xeon).", "Together these used 76 vCPU-minutes."]}}